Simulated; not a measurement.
{"formula": "NbS2Cl2", "space_group": "C2/m", "property": "relaxed structure and ground state", "method": {"name": "BEEF-vdW", "program": "VASP 6.6.1", "in_general": "The crystal is relaxed with density functional theory in VASP, a plane-wave PAW code, using BEEF-vdW, a nonlocal van der Waals functional that was trained on molecules, solids and surfaces, with spin. DFT starts from a learned potential's guess (PET-MAD or PET-OMat) where that lies near the starting structure, and from the starting structure too where the guess goes far. A few collinear magnetic orders are tried wherever a moment survives, and the relaxation keeps the starting symmetry unless such an order lowers it. All this is at 0 K, for perfectly ordered crystals, without zero-point energy, spin–orbit coupling or a Hubbard U. VASP gives the energies, forces and stresses, and our own optimiser moves the atoms and the cell, with the stress corrected for the finite cutoff."}, "structure": {"cell": {"a": 6.413, "b": 11.219, "c": 7.144, "beta": 111.76}, "sites": [["Nb", "4g", 0, 0.1289, 0], ["S", "4i", 0.1524, 0, 0.3071], ["S", "4i", 0.3391, 0, 0.1336], ["Cl", "8j", 0.2175, 0.2071, 0.781]], "relaxed_in": "BEEF-vdW", "starting_structure": "a measured one from the Crystallography Open Database", "before_relaxation": {"space_group": "C2/m", "cell": {"a": 6.278, "b": 11.091, "c": 6.693, "beta": 111.06}, "sites": [["Nb", "4g", 0, 0.1295, 0], ["S", "4i", 0.1468, 0, 0.3242], ["S", "4i", 0.3441, 0, 0.1477], ["Cl", "8j", 0.2214, 0.2077, 0.7653]]}}, "values": {"volume_Å3_per_atom": 23.87, "density_g_per_cm3": 3.17, "formation_energy_eV_per_atom": -1.099, "band_gap_eV": 1.53, "least_direct_gap_eV": 1.53, "magnetic_order": "none"}, "measured": ["Measured at an unlisted temperature: a = 6.278 Å, b = 11.091 Å, c = 6.693 Å and β = 111.06° (Rijnsdorp et al., Journal of Solid State Chemistry 30, 365, 1979; COD 1522781). The relaxed volume is 9.8% larger. In the measured cell, the relaxed fractional coordinates put every atom within 0.14 Å of its measured place."], "notes_on_the_results": {"notes": ["Relaxed NbS₂Cl₂: space group C2/m, 10 atoms in the primitive cell, 23.87 Å³ per atom, 3.17 g/cm³", "Neighbours: Nb has 4 S (2 at 2.49 and 2 at 2.50 Å), 4 Cl (2 at 2.60 and 2 at 2.65 Å) and 1 Nb at 2.89 Å. S1 has 1 S at 2.02 Å and 2 Nb at 2.50 Å. S2 has 1 S at 2.02 Å and 2 Nb at 2.49 Å. Cl has 2 Nb at 2.60 and 2.65 Å (106° apart).", "The strongest bonds, judged by their lengths, form layers, and the shortest contact between those is S–S at 3.93 Å.", "Formation energy: −1.099 eV per atom, from bcc Nb (space group Im-3m), orthorhombic S₈ (space group Fddd) and Cl₂ molecules.", "Magnetism: no moments survive from a start with parallel spins.", "Band gap (BEEF-vdW): 1.53 eV, direct, at the zone-boundary point k = (0, 1, 0.5). Here k is in the reciprocal axes of the conventional cell."]}, "run_times": {"this_calculation": ["VASP, BEEF-vdW single point (10 atoms, 3×3×3 k-mesh, spin-polarised, light settings): 71 s on 16 vCPUs (AMD EPYC).", "The learned potential PET-OMat, finite-difference Hessian to precondition DFT's relaxation, 2 runs (10 atoms): 7 to 9 s each on 4 vCPUs (Intel Xeon).", "VASP, BEEF-vdW relaxation, 2 runs (10 atoms): 2.0 min (3×3×3 k-mesh, 4 steps) and 3.2 min (100 k-points, 3 steps) on 16 vCPUs.", "VASP, BEEF-vdW single point with band energies (10 atoms, 36 k-points, bands at 141 k-points): 2.8 min on 16 vCPUs (AMD EPYC).", "Together these used 2.5 vCPU-hours."]}}